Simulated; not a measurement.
{"material": "monolayer SnS on RuO₂(110)", "family": "contacts to monolayer semiconductors", "design": {"channel": "SnS", "contact": "RuO2", "face": null}, "system": "monolayer SnS on RuO₂(110)", "channel": "SnS", "contact": "RuO₂", "contact_structure": "rutile", "contact_face": "(110)", "method": "One unstrained sheet on a slab of the contact, relaxed in r²SCAN+rVV10 by our DFT code, with 0.1 eV of Gaussian smearing, from a structure that the learned potential PET-MAD had chosen and relaxed. The free sheet's HSE06 band edges, with spin–orbit shifts from r²SCAN in VASP, are placed by the electrostatic potential at the sheet's innermost atoms. The values are the cells' weighted mean.", "check_against_measurements": {"summary": "Against published spectra of 18 monolayers on clean conductors (such as those of Bruix et al.), hole barriers were 0.20 eV off (root mean square, and 0.64 at worst), and the change from one channel to another 0.13 eV off, while three monolayer transistors' electron barriers (Xing et al. and Liu et al.) were 0.16 to 0.63 eV under the calculated ones. The change from one contact to another is much less sure: in those spectra it was 0.23 eV off, no better than predicting no change (0.20), and in devices, mostly of thicker flakes that were calculated as one sheet, it was 0.34 eV off against 0.42, a gain that rests on one laboratory's series, with only 5 of 14 large calculated changes measured at half their size or more. One more measured contact gave no result, as its relaxation didn't settle. A later comparison, with one spectrum each of MoSSe, WSSe, PtTe₂, phosphorene, arsenene and PbI₂ (such as that of Sakano et al.), was worse: their hole barriers were 0.38 eV off (0.73 for phosphorene), and a change of channel 0.41 eV, against 0.73 for predicting none. Beyond those, only the dichalcogenides of Mo and W, PtSe₂, InSe and GaSe were compared. The other properties, the metallic compounds and most of the other contacts weren't.", "properties": {"electron barrier": {"bar": "missed, with an error of 0.23 eV in a change of contact in spectra, against 0.20 for predicting no change, though it met the bar in devices and, over all the spectra, for a change of channel", "least_change_taken_as_resolved": "0.45 eV"}, "hole barrier": {"bar": "missed, with an error of 0.23 eV in a change of contact in spectra, against 0.20 for predicting no change, though it met the bar in devices and, over all the spectra, for a change of channel", "least_change_taken_as_resolved": "0.45 eV"}}, "failed": {"a barrier's change between two contacts, against spectra": "an error in a change of 0.23 eV, against a bar of 0.40 and 0.20 for predicting no change, though it beat that against devices"}}, "limits": "This is an ideal, clean and static contact to an undoped sheet, unlike a metal that is evaporated straight onto one. The free sheet's edges are moved rigidly, which leaves out the contact's screening of the gap and the mixing of their states. Barriers read from transistors can be far lower. Only pure Fe, Co and Ni have spin, and no charge density wave is looked for, though a contact's free top layer can relax into one. The sheet can shift one thin slab's work function by up to about 0.3 eV.", "caution": "Some of these results are doubtful; see the notes after them.", "definitions": "The electron barrier is the sheet's conduction edge less the Fermi level, and the hole barrier the Fermi level less its valence edge. The spacing is between the two facing planes of atoms. The work of separation parts the two without letting either relax.", "free_sheet": {"structure": "puckered", "lattice_A": [3.959, 4.351], "ionisation_energy_eV": 5.134, "electron_affinity_eV": 2.996}, "values": {"electron_barrier_eV": 1.19, "hole_barrier_eV": 0.948, "work_function_of_slab_underside_eV": 5.483, "vacuum_level_change_on_adding_sheet_eV": -1.196, "rigid_work_of_separation_J_per_m2": 1.729, "spacing_between_outer_planes_A": 1.596}, "cells": [{"contact_thickness": "9 planes", "contact_strains": [0.0333, -0.0437], "area_A2": 155.03, "weight": 0.5, "values": {"electron_barrier_eV": 1.2, "hole_barrier_eV": 0.938, "work_function_of_slab_underside_eV": 5.475, "vacuum_level_change_on_adding_sheet_eV": -1.151, "rigid_work_of_separation_J_per_m2": 1.7, "spacing_between_outer_planes_A": 1.606}, "largest_force_eV_per_A": 0.034, "structure_from_learned_potential": {"cell_A": [[11.878, 0.0, 0.0], [0.0, 13.052, 0.0], [0.0, 0.0, 27.955]], "symbols": ["Sn", "Sn", "S", "S", "Sn", "Sn", "S", "S", "Sn", "Sn", "S", "S", "Sn", "Sn", "S", "S", "Sn", "Sn", "S", "S", "Sn", "Sn", "S", "S", "Sn", "Sn", "S", "S", "Sn", "Sn", "S", "S", "Sn", "Sn", "S", "S", "O", "O", "O", "O", "O", "O", "O", "O", "O", "O", "O", "O", "O", "O", "O", "O", "O", "O", "O", "O", "O", "O", "O", "O", "Ru", "Ru", "Ru", "Ru", "Ru", "Ru", "Ru", "Ru", "Ru", "Ru", "Ru", "Ru", "Ru", "Ru", "Ru", "Ru", "O", "O", "O", "O", "O", "O", "O", "O", "O", "O", "O", "O", "O", "O", "O", "O", "O", "O", "O", "O", "O", "O", "O", "O", "O", "O", "O", "O", "O", "O", "O", "O", "Ru", "Ru", "Ru", "Ru", "Ru", "Ru", "Ru", "Ru", "Ru", "Ru", "Ru", "Ru", "Ru", "Ru", "Ru", "Ru", "O", "O", "O", "O", "O", "O", "O", "O", "O", "O", "O", "O", "O", "O", "O", "O", "O", "O", "O", "O", "O", "O", "O", "O", "O", "O", "O", "O", "O", "O", "O", "O", "Ru", "Ru", "Ru", "Ru", "Ru", "Ru", "Ru", "Ru", "Ru", "Ru", "Ru", "Ru", "Ru", "Ru", "Ru", "Ru", "O", "O", "O", "O", "O", "O", "O", "O"], "positions_A": [[10.658, 7.282, 17.498], [12.407, 9.928, 19.957], [10.186, 7.95, 19.857], [11.75, 9.599, 17.048], [10.259, 11.747, 17.076], [12.125, 14.079, 20.704], [10.331, 12.43, 19.539], [12.413, 14.781, 18.224], [10.456, 16.432, 17.756], [12.405, 18.469, 20.865], [10.334, 16.939, 20.294], [12.554, 18.785, 18.344], [14.449, 7.478, 17.67], [16.271, 9.994, 20.631], [14.289, 8.316, 20.481], [16.209, 10.422, 17.928], [14.204, 12.353, 17.76], [16.054, 14.145, 20.884], [14.043, 12.415, 20.841], [16.0, 14.207, 18.349], [14.466, 16.227, 17.694], [16.294, 18.354, 20.955], [14.376, 16.647, 20.351], [16.272, 18.896, 18.472], [18.194, 7.448, 17.687], [20.227, 9.841, 20.266], [18.228, 8.252, 20.406], [20.009, 10.254, 17.512], [18.091, 11.958, 17.706], [20.377, 14.187, 20.448], [18.401, 12.505, 20.058], [20.253, 14.908, 18.035], [18.348, 16.634, 17.684], [20.066, 18.434, 20.803], [18.116, 16.558, 20.323], [19.913, 18.628, 18.291], [9.183, 6.833, 16.144], [9.006, -0.08, 15.949], [5.98, 6.341, 15.858], [6.022, 0.046, 16.085], [2.942, 6.404, 15.885], [2.937, -0.016, 15.859], [-0.077, 6.702, 15.835], [-0.16, -0.19, 16.047], [10.374, 4.704, 14.638], [10.312, 11.026, 14.806], [7.525, 4.486, 14.664], [7.362, 11.167, 14.634], [4.438, 4.504, 14.623], [4.512, 11.046, 14.665], [1.406, 4.524, 14.645], [1.513, 11.056, 14.66], [10.308, 8.578, 14.554], [10.415, 1.884, 14.635], [7.388, 8.374, 14.648], [7.507, 2.02, 14.67], [4.496, 8.496, 14.687], [4.458, 1.99, 14.666], [1.545, 8.48, 14.604], [1.378, 2.009, 14.69], [10.341, 6.634, 14.562], [10.413, 0.004, 14.544], [7.481, 6.454, 14.603], [7.431, 0.034, 14.613], [4.456, 6.483, 14.611], [4.485, -0.001, 14.615], [1.488, 6.525, 14.577], [1.425, -0.03, 14.613], [9.051, 3.269, 14.535], [8.738, 9.775, 14.551], [5.968, 3.26, 14.564], [6.011, 9.763, 14.522], [2.923, 3.256, 14.562], [3.005, 9.786, 14.508], [-0.132, 3.303, 14.539], [0.013, 9.753, 14.636], [8.908, 6.526, 13.317], [8.908, 0.0, 13.317], [5.939, 6.526, 13.317], [5.939, 0.0, 13.317], [2.97, 6.526, 13.317], [2.97, 0.0, 13.317], [0.0, 6.526, 13.317], [0.0, 0.0, 13.317], [8.908, 9.789, 12.649], [8.908, 3.263, 12.649], [5.939, 9.789, 12.649], [5.939, 3.263, 12.649], [2.97, 9.789, 12.649], [2.97, 3.263, 12.649], [0.0, 9.789, 12.649], [0.0, 3.263, 12.649], [10.393, 7.796, 11.377], [10.393, 1.27, 11.377], [7.424, 7.796, 11.377], [7.424, 1.27, 11.377], [4.454, 7.796, 11.377], [4.454, 1.27, 11.377], [1.485, 7.796, 11.377], [1.485, 1.27, 11.377], [10.393, 11.782, 11.377], [10.393, 5.256, 11.377], [7.424, 11.782, 11.377], [7.424, 5.256, 11.377], [4.454, 11.782, 11.377], [4.454, 5.256, 11.377], [1.485, 11.782, 11.377], [1.485, 5.256, 11.377], [10.393, 9.789, 11.369], [10.393, 3.263, 11.369], [7.424, 9.789, 11.369], [7.424, 3.263, 11.369], [4.454, 9.789, 11.369], [4.454, 3.263, 11.369], [1.485, 9.789, 11.369], [1.485, 3.263, 11.369], [8.908, 6.526, 11.369], [8.908, 0.0, 11.369], [5.939, 6.526, 11.369], [5.939, 0.0, 11.369], [2.97, 6.526, 11.369], [2.97, 0.0, 11.369], [0.0, 6.526, 11.369], [0.0, 0.0, 11.369], [8.908, 9.789, 10.061], [8.908, 3.263, 10.061], [5.939, 9.789, 10.061], [5.939, 3.263, 10.061], [2.97, 9.789, 10.061], [2.97, 3.263, 10.061], [0.0, 9.789, 10.061], [0.0, 3.263, 10.061], [8.908, 0.0, 9.446], [8.908, 6.526, 9.446], [5.939, 0.0, 9.446], [5.939, 6.526, 9.446], [2.97, 0.0, 9.446], [2.97, 6.526, 9.446], [0.0, 0.0, 9.446], [0.0, 6.526, 9.446], [10.393, 11.059, 8.067], [10.393, 4.533, 8.067], [7.424, 11.059, 8.067], [7.424, 4.533, 8.067], [4.454, 11.059, 8.067], [4.454, 4.533, 8.067], [1.485, 11.059, 8.067], [1.485, 4.533, 8.067], [10.393, 1.993, 8.067], [10.393, 8.519, 8.067], [7.424, 1.993, 8.067], [7.424, 8.519, 8.067], [4.454, 1.993, 8.067], [4.454, 8.519, 8.067], [1.485, 1.993, 8.067], [1.485, 8.519, 8.067], [10.393, 0.0, 8.152], [10.393, 6.526, 8.152], [7.424, 0.0, 8.152], [7.424, 6.526, 8.152], [4.454, 0.0, 8.152], [4.454, 6.526, 8.152], [1.485, 0.0, 8.152], [1.485, 6.526, 8.152], [8.908, 9.789, 8.152], [8.908, 3.263, 8.152], [5.939, 9.789, 8.152], [5.939, 3.263, 8.152], [2.97, 9.789, 8.152], [2.97, 3.263, 8.152], [0.0, 9.789, 8.152], [0.0, 3.263, 8.152], [8.908, 0.0, 7.0], [8.908, 6.526, 7.0], [5.939, 0.0, 7.0], [5.939, 6.526, 7.0], [2.97, 0.0, 7.0], [2.97, 6.526, 7.0], [0.0, 0.0, 7.0], [0.0, 6.526, 7.0]]}, "structure_after_dft": {"cell_A": [[11.878, 0.0, 0.0], [0.0, 13.052, 0.0], [0.0, 0.0, 27.955]], "symbols": ["Sn", "Sn", "S", "S", "Sn", "Sn", "S", "S", "Sn", "Sn", "S", "S", "Sn", "Sn", "S", "S", "Sn", "Sn", "S", "S", "Sn", "Sn", "S", "S", "Sn", "Sn", "S", "S", "Sn", "Sn", "S", "S", "Sn", "Sn", "S", "S", "O", "O", "O", "O", "O", "O", "O", "O", "O", "O", "O", "O", "O", "O", "O", "O", "O", "O", "O", "O", "O", "O", "O", "O", "Ru", "Ru", "Ru", "Ru", "Ru", "Ru", "Ru", "Ru", "Ru", "Ru", "Ru", "Ru", "Ru", "Ru", "Ru", "Ru", "O", "O", "O", "O", "O", "O", "O", "O", "O", "O", "O", "O", "O", "O", "O", "O", "O", "O", "O", "O", "O", "O", "O", "O", "O", "O", "O", "O", "O", "O", "O", "O", "Ru", "Ru", "Ru", "Ru", "Ru", "Ru", "Ru", "Ru", "Ru", "Ru", "Ru", "Ru", "Ru", "Ru", "Ru", "Ru", "O", "O", "O", "O", "O", "O", "O", "O", "O", "O", "O", "O", "O", "O", "O", "O", "O", "O", "O", "O", "O", "O", "O", "O", "O", "O", "O", "O", "O", "O", "O", "O", "Ru", "Ru", "Ru", "Ru", "Ru", "Ru", "Ru", "Ru", "Ru", "Ru", "Ru", "Ru", "Ru", "Ru", "Ru", "Ru", "O", "O", "O", "O", "O", "O", "O", "O"], "positions_A": [[10.625, 7.229, 17.51], [12.296, 9.816, 20.023], [10.249, 7.893, 19.924], [11.799, 9.574, 17.116], [10.316, 11.7, 17.038], [12.177, 14.102, 20.608], [10.362, 12.462, 19.441], [12.431, 14.813, 18.112], [10.51, 16.485, 17.656], [12.42, 18.423, 20.825], [10.343, 16.909, 20.202], [12.606, 18.752, 18.338], [14.469, 7.477, 17.614], [16.251, 10.012, 20.505], [14.254, 8.305, 20.434], [16.174, 10.412, 17.789], [14.209, 12.377, 17.733], [16.099, 14.12, 20.806], [14.098, 12.449, 20.811], [16.034, 14.275, 18.282], [14.493, 16.265, 17.645], [16.312, 18.293, 20.912], [14.388, 16.589, 20.31], [16.276, 18.829, 18.447], [18.167, 7.454, 17.617], [20.224, 9.794, 20.221], [18.254, 8.26, 20.406], [20.109, 10.114, 17.235], [18.17, 11.794, 17.491], [20.364, 14.162, 20.273], [18.445, 12.416, 19.831], [20.279, 14.992, 17.887], [18.324, 16.662, 17.592], [20.072, 18.381, 20.745], [18.14, 16.53, 20.212], [19.915, 18.655, 18.251], [9.153, 6.815, 16.096], [9.006, -0.116, 15.997], [5.98, 6.301, 15.877], [6.017, 0.045, 16.015], [2.953, 6.408, 15.843], [2.944, -0.035, 15.842], [-0.101, 6.721, 15.852], [-0.133, -0.24, 15.982], [10.392, 4.755, 14.596], [10.301, 11.018, 14.813], [7.536, 4.495, 14.656], [7.383, 11.232, 14.583], [4.432, 4.519, 14.612], [4.544, 11.058, 14.635], [1.391, 4.539, 14.641], [1.538, 11.043, 14.625], [10.317, 8.578, 14.58], [10.413, 1.839, 14.654], [7.384, 8.31, 14.643], [7.522, 2.011, 14.679], [4.541, 8.479, 14.678], [4.439, 1.966, 14.666], [1.55, 8.475, 14.587], [1.376, 1.984, 14.692], [10.364, 6.666, 14.552], [10.378, -0.022, 14.543], [7.466, 6.424, 14.571], [7.468, 0.072, 14.6], [4.475, 6.468, 14.59], [4.476, 0.003, 14.597], [1.47, 6.525, 14.56], [1.445, -0.045, 14.581], [9.1, 3.278, 14.563], [8.695, 9.775, 14.626], [5.971, 3.253, 14.601], [6.094, 9.764, 14.551], [2.913, 3.256, 14.589], [3.045, 9.771, 14.516], [-0.176, 3.299, 14.572], [0.009, 9.753, 14.619], [8.908, 6.526, 13.312], [8.908, 0.0, 13.312], [5.939, 6.526, 13.312], [5.939, 0.0, 13.312], [2.97, 6.526, 13.312], [2.97, 0.0, 13.312], [0.0, 6.526, 13.312], [0.0, 0.0, 13.312], [8.908, 9.789, 12.656], [8.908, 3.263, 12.656], [5.939, 9.789, 12.656], [5.939, 3.263, 12.656], [2.97, 9.789, 12.656], [2.97, 3.263, 12.656], [0.0, 9.789, 12.656], [0.0, 3.263, 12.656], [10.393, 7.796, 11.397], [10.393, 1.27, 11.397], [7.424, 7.796, 11.397], [7.424, 1.27, 11.397], [4.454, 7.796, 11.397], [4.454, 1.27, 11.397], [1.485, 7.796, 11.397], [1.485, 1.27, 11.397], [10.393, 11.782, 11.397], [10.393, 5.256, 11.397], [7.424, 11.782, 11.397], [7.424, 5.256, 11.397], [4.454, 11.782, 11.397], [4.454, 5.256, 11.397], [1.485, 11.782, 11.397], [1.485, 5.256, 11.397], [10.393, 9.789, 11.389], [10.393, 3.263, 11.389], [7.424, 9.789, 11.389], [7.424, 3.263, 11.389], [4.454, 9.789, 11.389], [4.454, 3.263, 11.389], [1.485, 9.789, 11.389], [1.485, 3.263, 11.389], [8.908, 6.526, 11.389], [8.908, 0.0, 11.389], [5.939, 6.526, 11.389], [5.939, 0.0, 11.389], [2.97, 6.526, 11.389], [2.97, 0.0, 11.389], [0.0, 6.526, 11.389], [0.0, 0.0, 11.389], [8.908, 9.789, 10.086], [8.908, 3.263, 10.086], [5.939, 9.789, 10.086], [5.939, 3.263, 10.086], [2.97, 9.789, 10.086], [2.97, 3.263, 10.086], [0.0, 9.789, 10.086], [0.0, 3.263, 10.086], [8.908, 0.0, 9.498], [8.908, 6.526, 9.498], [5.939, 0.0, 9.498], [5.939, 6.526, 9.498], [2.97, 0.0, 9.498], [2.97, 6.526, 9.498], [0.0, 0.0, 9.498], [0.0, 6.526, 9.498], [10.393, 11.059, 8.105], [10.393, 4.533, 8.105], [7.424, 11.059, 8.105], [7.424, 4.533, 8.105], [4.454, 11.059, 8.105], [4.454, 4.533, 8.105], [1.485, 11.059, 8.105], [1.485, 4.533, 8.105], [10.393, 1.993, 8.105], [10.393, 8.519, 8.105], [7.424, 1.993, 8.105], [7.424, 8.519, 8.105], [4.454, 1.993, 8.105], [4.454, 8.519, 8.105], [1.485, 1.993, 8.105], [1.485, 8.519, 8.105], [10.393, 0.0, 8.187], [10.393, 6.526, 8.187], [7.424, 0.0, 8.187], [7.424, 6.526, 8.187], [4.454, 0.0, 8.187], [4.454, 6.526, 8.187], [1.485, 0.0, 8.187], [1.485, 6.526, 8.187], [8.908, 9.789, 8.187], [8.908, 3.263, 8.187], [5.939, 9.789, 8.187], [5.939, 3.263, 8.187], [2.97, 9.789, 8.187], [2.97, 3.263, 8.187], [0.0, 9.789, 8.187], [0.0, 3.263, 8.187], [8.908, 0.0, 7.043], [8.908, 6.526, 7.043], [5.939, 0.0, 7.043], [5.939, 6.526, 7.043], [2.97, 0.0, 7.043], [2.97, 6.526, 7.043], [0.0, 0.0, 7.043], [0.0, 6.526, 7.043]]}}, {"contact_thickness": "12 planes", "contact_strains": [0.0333, -0.0437], "area_A2": 155.03, "weight": 0.5, "values": {"electron_barrier_eV": 1.18, "hole_barrier_eV": 0.958, "work_function_of_slab_underside_eV": 5.491, "vacuum_level_change_on_adding_sheet_eV": -1.24, "rigid_work_of_separation_J_per_m2": 1.758, "spacing_between_outer_planes_A": 1.585}, "largest_force_eV_per_A": 0.034, "structure_from_learned_potential": {"cell_A": [[11.878, 0.0, 0.0], [0.0, 13.052, 0.0], [0.0, 0.0, 31.2]], "symbols": ["Sn", "Sn", "S", "S", "Sn", "Sn", "S", "S", "Sn", "Sn", "S", "S", "Sn", "Sn", "S", "S", "Sn", "Sn", "S", "S", "Sn", "Sn", "S", "S", "Sn", "Sn", "S", "S", "Sn", "Sn", "S", "S", "Sn", "Sn", "S", "S", "O", "O", "O", "O", "O", "O", "O", "O", "O", "O", "O", "O", "O", "O", "O", "O", "O", "O", "O", "O", "O", "O", "O", "O", "Ru", "Ru", "Ru", "Ru", "Ru", "Ru", "Ru", "Ru", "Ru", "Ru", "Ru", "Ru", "Ru", "Ru", "Ru", "Ru", "O", "O", "O", "O", "O", "O", "O", "O", "O", "O", "O", "O", "O", "O", "O", "O", "O", "O", "O", "O", "O", "O", "O", "O", "O", "O", "O", "O", "O", "O", "O", "O", "Ru", "Ru", "Ru", "Ru", "Ru", "Ru", "Ru", "Ru", "Ru", "Ru", "Ru", "Ru", "Ru", "Ru", "Ru", "Ru", "O", "O", "O", "O", "O", "O", "O", "O", "O", "O", "O", "O", "O", "O", "O", "O", "O", "O", "O", "O", "O", "O", "O", "O", "O", "O", "O", "O", "O", "O", "O", "O", "Ru", "Ru", "Ru", "Ru", "Ru", "Ru", "Ru", "Ru", "Ru", "Ru", "Ru", "Ru", "Ru", "Ru", "Ru", "Ru", "O", "O", "O", "O", "O", "O", "O", "O", "O", "O", "O", "O", "O", "O", "O", "O", "O", "O", "O", "O", "O", "O", "O", "O", "O", "O", "O", "O", "O", "O", "O", "O", "Ru", "Ru", "Ru", "Ru", "Ru", "Ru", "Ru", "Ru", "Ru", "Ru", "Ru", "Ru", "Ru", "Ru", "Ru", "Ru", "O", "O", "O", "O", "O", "O", "O", "O"], "positions_A": [[10.803, 0.88, 20.739], [12.49, 3.55, 23.457], [9.965, 1.148, 23.033], [11.832, 3.139, 20.307], [10.231, 5.219, 20.283], [12.083, 7.479, 23.877], [10.299, 5.911, 22.74], [12.39, 8.222, 21.424], [10.346, 9.852, 20.969], [12.35, 11.893, 24.056], [10.295, 10.349, 23.501], [12.576, 12.256, 21.551], [14.519, 0.928, 20.901], [16.313, 3.446, 23.807], [14.288, 1.84, 23.7], [16.214, 3.868, 21.116], [14.165, 5.767, 20.914], [16.09, 7.5, 24.093], [13.925, 5.666, 24.027], [15.954, 7.578, 21.583], [14.425, 9.688, 20.931], [16.262, 11.723, 24.2], [14.335, 10.07, 23.566], [16.293, 12.342, 21.719], [18.285, 0.825, 20.89], [20.243, 3.187, 23.481], [18.22, 1.657, 23.608], [20.002, 3.75, 20.716], [18.065, 5.468, 20.935], [20.329, 7.614, 23.727], [18.371, 5.926, 23.338], [20.157, 8.292, 21.313], [18.198, 9.939, 20.891], [20.023, 11.895, 23.885], [17.967, 9.861, 23.528], [19.818, 11.845, 21.37], [9.007, 6.474, 19.171], [9.286, 0.392, 19.504], [6.019, 6.592, 19.295], [5.975, -0.2, 19.062], [2.941, 6.511, 19.068], [2.948, -0.146, 19.107], [-0.157, 6.308, 19.263], [-0.041, 0.204, 19.044], [10.302, 4.504, 18.055], [10.368, 11.232, 17.905], [7.358, 4.647, 17.846], [7.52, 11.008, 17.893], [4.53, 4.529, 17.878], [4.432, 11.021, 17.844], [1.526, 4.524, 17.863], [1.403, 11.056, 17.871], [10.42, 8.413, 17.858], [10.31, 2.066, 17.796], [7.504, 8.547, 17.887], [7.396, 1.834, 17.868], [4.451, 8.516, 17.876], [4.504, 1.956, 17.91], [1.374, 8.529, 17.914], [1.557, 1.976, 17.83], [10.406, 6.546, 17.764], [10.325, 0.122, 17.829], [7.431, 6.561, 17.838], [7.488, -0.084, 17.802], [4.491, 6.526, 17.831], [4.455, -0.051, 17.824], [1.433, 6.492, 17.824], [1.495, 0.011, 17.789], [8.73, 3.253, 17.786], [9.05, 9.794, 17.768], [6.02, 3.23, 17.744], [5.962, 9.779, 17.8], [3.023, 3.254, 17.727], [2.914, 9.781, 17.781], [0.015, 3.24, 17.86], [-0.134, 9.835, 17.761], [8.908, 6.526, 16.536], [8.908, 0.0, 16.536], [5.939, 6.526, 16.536], [5.939, 0.0, 16.536], [2.97, 6.526, 16.536], [2.97, 0.0, 16.536], [0.0, 6.526, 16.536], [0.0, 0.0, 16.536], [8.908, 9.789, 15.873], [8.908, 3.263, 15.873], [5.939, 9.789, 15.873], [5.939, 3.263, 15.873], [2.97, 9.789, 15.873], [2.97, 3.263, 15.873], [0.0, 9.789, 15.873], [0.0, 3.263, 15.873], [10.393, 7.796, 14.592], [10.393, 1.27, 14.592], [7.424, 7.796, 14.592], [7.424, 1.27, 14.592], [4.454, 7.796, 14.592], [4.454, 1.27, 14.592], [1.485, 7.796, 14.592], [1.485, 1.27, 14.592], [10.393, 11.782, 14.592], [10.393, 5.256, 14.592], [7.424, 11.782, 14.592], [7.424, 5.256, 14.592], [4.454, 11.782, 14.592], [4.454, 5.256, 14.592], [1.485, 11.782, 14.592], [1.485, 5.256, 14.592], [10.393, 9.789, 14.596], [10.393, 3.263, 14.596], [7.424, 9.789, 14.596], [7.424, 3.263, 14.596], [4.454, 9.789, 14.596], [4.454, 3.263, 14.596], [1.485, 9.789, 14.596], [1.485, 3.263, 14.596], [8.908, 6.526, 14.596], [8.908, 0.0, 14.596], [5.939, 6.526, 14.596], [5.939, 0.0, 14.596], [2.97, 6.526, 14.596], [2.97, 0.0, 14.596], [0.0, 6.526, 14.596], [0.0, 0.0, 14.596], [8.908, 9.789, 13.318], [8.908, 3.263, 13.318], [5.939, 9.789, 13.318], [5.939, 3.263, 13.318], [2.97, 9.789, 13.318], [2.97, 3.263, 13.318], [0.0, 9.789, 13.318], [0.0, 3.263, 13.318], [8.908, 0.0, 12.643], [8.908, 6.526, 12.643], [5.939, 0.0, 12.643], [5.939, 6.526, 12.643], [2.97, 0.0, 12.643], [2.97, 6.526, 12.643], [0.0, 0.0, 12.643], [0.0, 6.526, 12.643], [10.393, 11.059, 11.374], [10.393, 4.533, 11.374], [7.424, 11.059, 11.374], [7.424, 4.533, 11.374], [4.454, 11.059, 11.374], [4.454, 4.533, 11.374], [1.485, 11.059, 11.374], [1.485, 4.533, 11.374], [10.393, 1.993, 11.374], [10.393, 8.519, 11.374], [7.424, 1.993, 11.374], [7.424, 8.519, 11.374], [4.454, 1.993, 11.374], [4.454, 8.519, 11.374], [1.485, 1.993, 11.374], [1.485, 8.519, 11.374], [10.393, 0.0, 11.367], [10.393, 6.526, 11.367], [7.424, 0.0, 11.367], [7.424, 6.526, 11.367], [4.454, 0.0, 11.367], [4.454, 6.526, 11.367], [1.485, 0.0, 11.367], [1.485, 6.526, 11.367], [8.908, 9.789, 11.367], [8.908, 3.263, 11.367], [5.939, 9.789, 11.367], [5.939, 3.263, 11.367], [2.97, 9.789, 11.367], [2.97, 3.263, 11.367], [0.0, 9.789, 11.367], [0.0, 3.263, 11.367], [8.908, 0.0, 10.062], [8.908, 6.526, 10.062], [5.939, 0.0, 10.062], [5.939, 6.526, 10.062], [2.97, 0.0, 10.062], [2.97, 6.526, 10.062], [0.0, 0.0, 10.062], [0.0, 6.526, 10.062], [8.908, 3.263, 9.446], [8.908, 9.789, 9.446], [5.939, 3.263, 9.446], [5.939, 9.789, 9.446], [2.97, 3.263, 9.446], [2.97, 9.789, 9.446], [0.0, 3.263, 9.446], [0.0, 9.789, 9.446], [10.393, 1.27, 8.067], [10.393, 7.796, 8.067], [7.424, 1.27, 8.067], [7.424, 7.796, 8.067], [4.454, 1.27, 8.067], [4.454, 7.796, 8.067], [1.485, 1.27, 8.067], [1.485, 7.796, 8.067], [10.393, 5.256, 8.067], [10.393, 11.782, 8.067], [7.424, 5.256, 8.067], [7.424, 11.782, 8.067], [4.454, 5.256, 8.067], [4.454, 11.782, 8.067], [1.485, 5.256, 8.067], [1.485, 11.782, 8.067], [10.393, 3.263, 8.154], [10.393, 9.789, 8.154], [7.424, 3.263, 8.154], [7.424, 9.789, 8.154], [4.454, 3.263, 8.154], [4.454, 9.789, 8.154], [1.485, 3.263, 8.154], [1.485, 9.789, 8.154], [8.908, 0.0, 8.154], [8.908, 6.526, 8.154], [5.939, 0.0, 8.154], [5.939, 6.526, 8.154], [2.97, 0.0, 8.154], [2.97, 6.526, 8.154], [0.0, 0.0, 8.154], [0.0, 6.526, 8.154], [8.908, 3.263, 7.0], [8.908, 9.789, 7.0], [5.939, 3.263, 7.0], [5.939, 9.789, 7.0], [2.97, 3.263, 7.0], [2.97, 9.789, 7.0], [0.0, 3.263, 7.0], [0.0, 9.789, 7.0]]}, "structure_after_dft": {"cell_A": [[11.878, 0.0, 0.0], [0.0, 13.052, 0.0], [0.0, 0.0, 31.2]], "symbols": ["Sn", "Sn", "S", "S", "Sn", "Sn", "S", "S", "Sn", "Sn", "S", "S", "Sn", "Sn", "S", "S", "Sn", "Sn", "S", "S", "Sn", "Sn", "S", "S", "Sn", "Sn", "S", "S", "Sn", "Sn", "S", "S", "Sn", "Sn", "S", "S", "O", "O", "O", "O", "O", "O", "O", "O", "O", "O", "O", "O", "O", "O", "O", "O", "O", "O", "O", "O", "O", "O", "O", "O", "Ru", "Ru", "Ru", "Ru", "Ru", "Ru", "Ru", "Ru", "Ru", "Ru", "Ru", "Ru", "Ru", "Ru", "Ru", "Ru", "O", "O", "O", "O", "O", "O", "O", "O", "O", "O", "O", "O", "O", "O", "O", "O", "O", "O", "O", "O", "O", "O", "O", "O", "O", "O", "O", "O", "O", "O", "O", "O", "Ru", "Ru", "Ru", "Ru", "Ru", "Ru", "Ru", "Ru", "Ru", "Ru", "Ru", "Ru", "Ru", "Ru", "Ru", "Ru", "O", "O", "O", "O", "O", "O", "O", "O", "O", "O", "O", "O", "O", "O", "O", "O", "O", "O", "O", "O", "O", "O", "O", "O", "O", "O", "O", "O", "O", "O", "O", "O", "Ru", "Ru", "Ru", "Ru", "Ru", "Ru", "Ru", "Ru", "Ru", "Ru", "Ru", "Ru", "Ru", "Ru", "Ru", "Ru", "O", "O", "O", "O", "O", "O", "O", "O", "O", "O", "O", "O", "O", "O", "O", "O", "O", "O", "O", "O", "O", "O", "O", "O", "O", "O", "O", "O", "O", "O", "O", "O", "Ru", "Ru", "Ru", "Ru", "Ru", "Ru", "Ru", "Ru", "Ru", "Ru", "Ru", "Ru", "Ru", "Ru", "Ru", "Ru", "O", "O", "O", "O", "O", "O", "O", "O"], "positions_A": [[10.742, 0.844, 20.696], [12.597, 3.515, 24.038], [10.004, 1.099, 23.083], [11.873, 3.106, 20.313], [10.344, 5.17, 20.26], [12.229, 7.476, 23.832], [10.43, 5.881, 22.684], [12.506, 8.224, 21.36], [10.695, 9.982, 20.832], [12.565, 11.932, 24.052], [10.503, 10.435, 23.373], [12.673, 12.369, 21.573], [14.577, 0.992, 20.854], [16.461, 3.532, 23.783], [14.471, 1.904, 23.804], [16.3, 3.88, 21.053], [14.224, 5.717, 20.896], [16.566, 7.631, 23.936], [13.99, 5.608, 23.991], [15.99, 7.619, 21.504], [14.552, 9.688, 20.891], [16.427, 11.689, 24.106], [14.417, 10.106, 23.521], [16.338, 12.296, 21.662], [18.277, 0.851, 20.83], [20.314, 3.187, 23.411], [18.317, 1.7, 23.665], [20.149, 3.599, 20.469], [18.24, 5.31, 20.706], [20.556, 7.734, 23.454], [18.608, 6.01, 23.04], [20.45, 8.489, 21.041], [18.334, 9.97, 20.755], [20.363, 12.081, 23.84], [18.054, 9.737, 23.35], [19.851, 11.91, 21.38], [9.009, 6.382, 19.206], [9.209, 0.345, 19.419], [6.03, 6.591, 19.224], [5.984, -0.226, 19.076], [2.949, 6.488, 19.053], [2.957, -0.079, 19.07], [-0.134, 6.292, 19.196], [-0.08, 0.179, 19.046], [10.306, 4.49, 18.005], [10.376, 11.278, 17.827], [7.383, 4.702, 17.802], [7.536, 11.015, 17.87], [4.546, 4.527, 17.853], [4.429, 11.043, 17.83], [1.538, 4.517, 17.841], [1.394, 11.065, 17.865], [10.409, 8.362, 17.865], [10.318, 2.051, 17.794], [7.523, 8.529, 17.878], [7.393, 1.783, 17.869], [4.434, 8.491, 17.871], [4.543, 1.955, 17.89], [1.376, 8.512, 17.91], [1.548, 1.954, 17.797], [10.379, 6.498, 17.753], [10.35, 0.136, 17.784], [7.469, 6.596, 17.802], [7.472, -0.107, 17.774], [4.478, 6.526, 17.805], [4.475, -0.052, 17.8], [1.448, 6.483, 17.788], [1.473, 0.002, 17.774], [8.701, 3.249, 17.832], [9.093, 9.795, 17.769], [6.097, 3.234, 17.765], [5.969, 9.772, 17.818], [3.044, 3.244, 17.727], [2.912, 9.78, 17.79], [0.004, 3.225, 17.826], [-0.18, 9.828, 17.804], [8.908, 6.526, 16.522], [8.908, 0.0, 16.522], [5.939, 6.526, 16.522], [5.939, 0.0, 16.522], [2.97, 6.526, 16.522], [2.97, 0.0, 16.522], [0.0, 6.526, 16.522], [0.0, 0.0, 16.522], [8.908, 9.789, 15.873], [8.908, 3.263, 15.873], [5.939, 9.789, 15.873], [5.939, 3.263, 15.873], [2.97, 9.789, 15.873], [2.97, 3.263, 15.873], [0.0, 9.789, 15.873], [0.0, 3.263, 15.873], [10.393, 7.796, 14.606], [10.393, 1.27, 14.606], [7.424, 7.796, 14.606], [7.424, 1.27, 14.606], [4.454, 7.796, 14.606], [4.454, 1.27, 14.606], [1.485, 7.796, 14.606], [1.485, 1.27, 14.606], [10.393, 11.782, 14.606], [10.393, 5.256, 14.606], [7.424, 11.782, 14.606], [7.424, 5.256, 14.606], [4.454, 11.782, 14.606], [4.454, 5.256, 14.606], [1.485, 11.782, 14.606], [1.485, 5.256, 14.606], [10.393, 9.789, 14.605], [10.393, 3.263, 14.605], [7.424, 9.789, 14.605], [7.424, 3.263, 14.605], [4.454, 9.789, 14.605], [4.454, 3.263, 14.605], [1.485, 9.789, 14.605], [1.485, 3.263, 14.605], [8.908, 6.526, 14.605], [8.908, 0.0, 14.605], [5.939, 6.526, 14.605], [5.939, 0.0, 14.605], [2.97, 6.526, 14.605], [2.97, 0.0, 14.605], [0.0, 6.526, 14.605], [0.0, 0.0, 14.605], [8.908, 9.789, 13.328], [8.908, 3.263, 13.328], [5.939, 9.789, 13.328], [5.939, 3.263, 13.328], [2.97, 9.789, 13.328], [2.97, 3.263, 13.328], [0.0, 9.789, 13.328], [0.0, 3.263, 13.328], [8.908, 0.0, 12.664], [8.908, 6.526, 12.664], [5.939, 0.0, 12.664], [5.939, 6.526, 12.664], [2.97, 0.0, 12.664], [2.97, 6.526, 12.664], [0.0, 0.0, 12.664], [0.0, 6.526, 12.664], [10.393, 11.059, 11.396], [10.393, 4.533, 11.396], [7.424, 11.059, 11.396], [7.424, 4.533, 11.396], [4.454, 11.059, 11.396], [4.454, 4.533, 11.396], [1.485, 11.059, 11.396], [1.485, 4.533, 11.396], [10.393, 1.993, 11.396], [10.393, 8.519, 11.396], [7.424, 1.993, 11.396], [7.424, 8.519, 11.396], [4.454, 1.993, 11.396], [4.454, 8.519, 11.396], [1.485, 1.993, 11.396], [1.485, 8.519, 11.396], [10.393, 0.0, 11.389], [10.393, 6.526, 11.389], [7.424, 0.0, 11.389], [7.424, 6.526, 11.389], [4.454, 0.0, 11.389], [4.454, 6.526, 11.389], [1.485, 0.0, 11.389], [1.485, 6.526, 11.389], [8.908, 9.789, 11.389], [8.908, 3.263, 11.389], [5.939, 9.789, 11.389], [5.939, 3.263, 11.389], [2.97, 9.789, 11.389], [2.97, 3.263, 11.389], [0.0, 9.789, 11.389], [0.0, 3.263, 11.389], [8.908, 0.0, 10.082], [8.908, 6.526, 10.082], [5.939, 0.0, 10.082], [5.939, 6.526, 10.082], [2.97, 0.0, 10.082], [2.97, 6.526, 10.082], [0.0, 0.0, 10.082], [0.0, 6.526, 10.082], [8.908, 3.263, 9.497], [8.908, 9.789, 9.497], [5.939, 3.263, 9.497], [5.939, 9.789, 9.497], [2.97, 3.263, 9.497], [2.97, 9.789, 9.497], [0.0, 3.263, 9.497], [0.0, 9.789, 9.497], [10.393, 1.27, 8.101], [10.393, 7.796, 8.101], [7.424, 1.27, 8.101], [7.424, 7.796, 8.101], [4.454, 1.27, 8.101], [4.454, 7.796, 8.101], [1.485, 1.27, 8.101], [1.485, 7.796, 8.101], [10.393, 5.256, 8.101], [10.393, 11.782, 8.101], [7.424, 5.256, 8.101], [7.424, 11.782, 8.101], [4.454, 5.256, 8.101], [4.454, 11.782, 8.101], [1.485, 5.256, 8.101], [1.485, 11.782, 8.101], [10.393, 3.263, 8.191], [10.393, 9.789, 8.191], [7.424, 3.263, 8.191], [7.424, 9.789, 8.191], [4.454, 3.263, 8.191], [4.454, 9.789, 8.191], [1.485, 3.263, 8.191], [1.485, 9.789, 8.191], [8.908, 0.0, 8.191], [8.908, 6.526, 8.191], [5.939, 0.0, 8.191], [5.939, 6.526, 8.191], [2.97, 0.0, 8.191], [2.97, 6.526, 8.191], [0.0, 0.0, 8.191], [0.0, 6.526, 8.191], [8.908, 3.263, 7.045], [8.908, 9.789, 7.045], [5.939, 3.263, 7.045], [5.939, 9.789, 7.045], [2.97, 3.263, 7.045], [2.97, 9.789, 7.045], [0.0, 3.263, 7.045], [0.0, 9.789, 7.045]]}}], "notes_on_the_results": {"notes": ["in the first cell, the contact's top atoms have rearranged, by up to 0.42 Å over the learned potential's relaxation and DFT's, while the slab's underside was held flat, so the barriers and the step in the vacuum level include any change that this makes in the contact", "in the first cell, the atoms of the sheet's lowest plane lie from 1.10 to 1.79 Å over the contact's top plane, and the barriers are means over places that differ by up to 0.69 eV", "in the second cell, the contact's top atoms have rearranged, by up to 0.52 Å over the learned potential's relaxation and DFT's, while the slab's underside was held flat, so the barriers and the step in the vacuum level include any change that this makes in the contact", "in the second cell, the atoms of the sheet's lowest plane lie from 1.10 to 1.73 Å over the contact's top plane, and the barriers are means over places that differ by up to 0.50 eV", "a bond in the sheet has changed by over 10%, so the barriers only say where the free sheet's edges would lie"]}, "run_times": ["starting structure from the learned potential PET-MAD, 2 runs (180 to 228 atoms): 197 to 240 s each on 16 vCPUs (AMD EPYC).", "r²SCAN+rVV10 relaxation in our DFT code, 2 runs (180 to 228 atoms): 3,717 to 4,323 s each on 60 vCPUs (AMD EPYC, Intel Xeon).", "r²SCAN+rVV10 single point in our DFT code, 2 runs (180 to 228 atoms): 231 to 685 s each on 60 vCPUs (AMD EPYC, Intel Xeon).", "r²SCAN+rVV10 single points on the whole and its two parts in our DFT code, 2 runs (180 to 228 atoms): 284 to 449 s each on 60 vCPUs (AMD EPYC)."]}